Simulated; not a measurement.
{"formula": "ThZr2F12", "space_group": "C2/m", "property": "Seebeck coefficient against doping and temperature", "of": {"carriers": "electrons"}, "method": {"name": "Boltzmann equation at a constant relaxation time, on r²SCAN's bands with spin–orbit coupling", "program": "The DFT code and BoltzTraP2 26.3.1", "known_error": "In our only tests with gaps over 1 eV in r²SCAN, on three oxides and TiCoSb, whose gaps reach 2.2 eV, it fell short of all 14 measured coefficients, typically by a third."}, "notes": ["BoltzTraP2 interpolated the bands from 64 k-points that symmetry leaves distinct, and misses further points near the edges by about 2 meV.", "Each mass is that of one parabolic band with as many electrons and the same conductivity or Seebeck coefficient.", "The values without an axis are for grains of all orientations side by side. In so low a symmetry the axes are the conductivity's principal ones, which are found anew at each doping and temperature.", "While one sign of carrier conducts, the coefficient depends on how the relaxation time changes with energy, and not on its length. The second set of values has scattering in proportion to the density of states, which in doped crystals missed measurements by more, nearly always falling short, and sometimes had the wrong sign.", "The highest power factor is sought among the dopings of 10¹⁷ to 10²¹ per cm³ that give the coefficient the carriers' own sign, and leave the Fermi level within 0.5 eV of the gap.", "Doping only moves the Fermi level in the static crystal's bands, which is crude at 10²¹ per cm³. Phonon drag and polarons are left out, and whether the crystal can be so doped or so heated isn't calculated.", "The remaining notes are on the crystal's structure and ground state.", "The gap of a halide in r²SCAN is typically 25 to 35% too narrow, by our tests."], "structure": {"cell": {"a": 12.583, "b": 10.548, "c": 7.878, "beta": 127.99}, "sites": [["Th", "4g", 0, 0.2216, 0], ["Zr", "4i", 0.189, 0, 0.5706], ["Zr", "4i", 0.3514, 0, 0.2266], ["F", "2a", 0, 0, 0], ["F", "2c", 0, 0, 0.5], ["F", "4h", 0, 0.3882, 0.5], ["F", "4i", 0.2226, 0, 0.8606], ["F", "4i", 0.2881, 0, 0.4286], ["F", "8j", 0.0668, 0.3734, 0.8659], ["F", "8j", 0.08, 0.139, 0.3365], ["F", "8j", 0.1834, 0.3515, 0.2802], ["F", "8j", 0.212, 0.1441, 0.1123]], "relaxed_in": "r²SCAN", "starting_structure": "a measured one from the Crystallography Open Database"}, "values": {"net_doping_per_cm3": [1e+18, 1e+19, 1e+20, 1e+21], "seebeck_coefficient_microvolt_per_K": {"300 K": [-629, -431, -237, -65], "600 K": [-700, -502, -304, -109], "900 K": [-740, -542, -343, -146]}, "seebeck_coefficient_with_scattering_by_density_of_states_microvolt_per_K": {"300 K": [-568, -371, -179, -11], "600 K": [-652, -454, -256, -64], "900 K": [-700, -502, -304, -106]}, "seebeck_coefficient_by_axis_microvolt_per_K": {"best conducting": {"300 K": [-621, -423, -228, -80], "600 K": [-708, -509, -313, -122], "900 K": [-748, -550, -352, -154]}, "second": {"300 K": [-632, -434, -240, -64], "600 K": [-699, -500, -302, -105], "900 K": [-736, -538, -339, -140]}, "third": {"300 K": [-636, -439, -245, -49], "600 K": [-693, -494, -295, -97], "900 K": [-734, -535, -337, -141]}}, "conductivity_over_relaxation_time_1e18_per_ohm_m_s": {"300 K": [0.0073, 0.073, 0.7, 4.7], "600 K": [0.0042, 0.042, 0.4, 3.0], "900 K": [0.0025, 0.025, 0.25, 1.9]}, "conductivity_over_relaxation_time_by_axis_1e18_per_ohm_m_s": {"best conducting": {"300 K": [0.0079, 0.079, 0.75, 5.0], "600 K": [0.0044, 0.044, 0.42, 3.3], "900 K": [0.0027, 0.027, 0.27, 2.2]}, "second": {"300 K": [0.0073, 0.073, 0.7, 4.8], "600 K": [0.0042, 0.042, 0.41, 3.0], "900 K": [0.0025, 0.025, 0.24, 1.9]}, "third": {"300 K": [0.0068, 0.067, 0.65, 4.3], "600 K": [0.004, 0.04, 0.38, 2.6], "900 K": [0.0023, 0.023, 0.22, 1.7]}}, "fermi_level_above_the_conduction_band_bottom_eV": {"300 K": [-0.13, -0.07, 0.0, 0.09], "600 K": [-0.33, -0.21, -0.08, 0.05], "900 K": [-0.55, -0.37, -0.19, 0.0]}, "conductivity_mass_in_electron_masses": {"300 K": [3.8, 3.9, 4.0, 6.0], "600 K": [6.7, 6.7, 7.0, 9.5], "900 K": [11, 11, 11, 14]}, "seebeck_mass_in_electron_masses": {"300 K": [2.9, 2.9, 2.8, 2.2], "600 K": [2.5, 2.5, 2.4, 2.0], "900 K": [2.2, 2.2, 2.2, 1.9]}, "highest_power_factor_over_relaxation_time_1e10_W_per_m_K2_s": {"300 K": 4.5, "600 K": 5.0, "900 K": 4.6}, "doping_at_that_power_factor_per_cm3": {"300 K": 2e+20, "600 K": 4e+20, "900 K": 5e+20}, "seebeck_coefficient_at_that_power_factor_microvolt_per_K": {"300 K": -170, "600 K": -193, "900 K": -198}, "gap_of_these_bands_eV": 6.47}, "ground_state": {"method": "r²SCAN", "program": "dft", "energy_above_hull_meV_per_atom": 1, "magnetic_order": "none"}, "notes_on_the_results": {"notes": ["The bands have a gap of 6.47 eV, against a gap of 6.46 eV without spin–orbit coupling. r²SCAN puts empty f bands too low and filled ones too high, so these results would be unreliable if the narrow f bands of Th lay near a band edge, which this calculation doesn't tell.", "Within 0.3 eV of their bottom, the conduction bands have minima at Γ (one valley) and at the zone-boundary point k = (0, 0, 0.5) (one valley, 0.21 eV higher). Here k is in the reciprocal axes of the conventional cell. Valleys with a barrier of under 15 meV between them count as one."]}, "run_times": {"this_property": ["r²SCAN+SOC single point with band energies, 2 runs (30 atoms, 3×3×3 k-mesh): 36 s (bands at 33 k-points) and 97 s (bands at 71 k-points) on 16 vCPUs (Intel Xeon).", "BoltzTraP2, band interpolation and Boltzmann transport (30 atoms, 41 bands, 64 irreducible k-points): 7 s on 4 vCPUs (Intel Xeon).", "BoltzTraP2, band interpolation and search for valleys (30 atoms, 41 bands, 64 irreducible k-points): 2 s on 4 vCPUs (Intel Xeon).", "Together these used 36 vCPU-minutes."]}}